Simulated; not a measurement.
{"formula": "BaAg2PdF6", "space_group": "C2/m", "property": "point defect", "of": {"defect": "Ba on Ag's site"}, "method": {"name": "HSE06 supercell at one k-point, with the atoms held where r²SCAN left them after a search in PBEsol, and corrected for its size", "program": "VASP 6.6.1, with our DFT code for the band gap and the permittivities, and pydefect 0.10.1 for the correction"}, "notes": ["Charges from +1 to −3 were calculated, in a supercell of 60 atoms whose images lie 9.9 Å apart. There, at one mean-value k-point, away from Γ, VASP relaxed 20 defect structures with PBEsol, and then, with r²SCAN, the best at each charge that the defect held. A relaxation stops, often at its first step in the second functional, once it is predicted to gain under 4 meV more in the first or 8 meV in the second, and that gain is counted. One that runs out of steps may have up to 50 meV left. The size correction (after Kumagai and Oba) uses a static permittivity of 6.7 to 9.4 by axis.", "The remaining notes are on the crystal's structure and ground state.", "r²SCAN puts Cu's and Ag's filled d levels too high, so such a compound's gap is typically 1 to 2 eV too narrow, and can close."], "caution": "Some of these results are doubtful; see the notes after them.", "values": {"stable_charges": null, "transition_levels": null}, "structure": {"cell": {"a": 9.145, "b": 5.772, "c": 6.689, "beta": 114.13}, "sites": [["Ag", "4i", 0.213, 0, 0.6998], ["Ba", "2a", 0, 0, 0], ["Pd", "2d", 0, 0.5, 0.5], ["F", "4e", 0.25, 0.25, 0], ["F", "8j", 0.0815, 0.2552, 0.3659]], "relaxed_in": "r²SCAN", "starting_structure": "a calculated one from the Alexandria database"}, "ground_state": {"method": "r²SCAN", "program": "our DFT code", "energy_above_hull_meV_per_atom": 66, "magnetic_order": "none"}, "notes_on_the_results": {"notes": ["VASP then ran HSE06 on four of the defect's structures and on the perfect cell, with the atoms held. Those are the states that were stable in r²SCAN or might become so, and the hybrid hasn't tested any other charge. The valence-band top is the perfect cell's highest level, moved by r²SCAN's step from its k-point to the true top, and the gap of 3.3 eV is HSE06's by our DFT code.", "Its levels in HSE06 aren't settled, since not every run finished soundly.", "Counting from the valence-band top, the study from r²SCAN's energies, in the same gap, has (+1/0) at 1.70 eV; (0/−1) at 2.22 eV; (−1/−2) at 2.36 eV. Not all of that study's levels are settled.", "These further numbers aren't settled. By HSE06's own states, at +1, 0 and −2, (+1/0) lies 1.60 eV below the conduction-band bottom, and (0/−2) lies 1.00 eV below the conduction-band bottom."], "on_the_method": {"known_error": "This sort of defect wasn't checked systematically, but donors' levels deeper than 0.1 eV were 0.3 eV from measured ones on average, and anion vacancies' 0.5 eV."}}, "run_times": {"this_property": ["Our DFT code, r²SCAN single point (10 atoms, 60 k-points): 12 s on 4 vCPUs (Intel Xeon).", "Our DFT code, HSE06 single point with band energies (10 atoms, 60 k-points, bands at 3 k-points): 2.1 min on 16 vCPUs (Intel Xeon).", "Our DFT code, r²SCAN single point with band energies (10 atoms, 144 k-points, bands at 4 k-points): 13 s on 4 vCPUs (Intel Xeon).", "Our DFT code, r²SCAN DFPT Γ-point phonons, permittivity and Born charges with their ground state (10 atoms, 96 k-points, further k-points of its own for the field's response): 77 s on 16 vCPUs (Intel Xeon).", "pydefect, finite-size charge corrections, 23 runs: 1 to 3 s each on 4 vCPUs, summing to 47 s.", "Its runs, timed or not, include those on the perfect crystal, and the semilocal search for the defect's structures."]}}